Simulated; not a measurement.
{"formula": "CaScAu2", "space_group": "P4/mmm", "property": "plasma frequency and Fermi velocity", "method": {"name": "r²SCAN", "program": "The DFT code and BoltzTraP2 26.3.1", "known_error": "In our tests on 28 metals, its plasma frequencies missed the measured ones by 13% in the median and were mostly too high, most of all in the magnets Fe and FeSn, at 1.7 and 2.6 times the measured."}, "notes": ["BoltzTraP2 interpolated the bands from 231 irreducible k-points. The sums over the Fermi surface are at 300 K, without spin–orbit coupling. The plasma frequency is Drude's, unscreened. All electrons are taken to have one mean free path λ, which isn't calculated. Correlations that make electrons heavier are left out."], "structure": {"cell": {"a": 4.97, "c": 3.4}, "sites": [["Ca", "1a", 0, 0, 0], ["Sc", "1c", 0.5, 0.5, 0], ["Au", "2e", 0, 0.5, 0.5]], "relaxed_in": "r²SCAN", "starting_structure": "a calculated one from the Alexandria database"}, "values": {"plasma_frequency_eV": 5.96, "rms_fermi_velocity_1e5_m_per_s": 6.73, "resistivity_times_mean_free_path_1e-16_ohm_m2": 9.97, "lowest_plasma_frequency_eV": 5.72, "highest_plasma_frequency_eV": 6.42, "resistivity_times_mean_free_path_along_best_axis_1e-16_ohm_m2": 8.75, "resistivity_times_mean_free_path_along_worst_axis_1e-16_ohm_m2": 10.7}, "ground_state": {"method": "r²SCAN", "program": "dft", "energy_above_hull_meV_per_atom": 62, "magnetic_order": "none"}, "notes_on_the_results": {"notes": ["The plasma frequency is 5.72 eV in the ab plane and 6.42 along c, with a root mean square of 5.96. On their own k-mesh, these sums have 0.63 states per eV and atom at the Fermi level.", "The resistivity times λ is 10.7 × 10⁻¹⁶ Ω m² in the ab plane and 8.75 along c, with a harmonic mean of 9.97."]}, "run_times": {"this_property": ["r²SCAN single point with band energies, 3 runs (4 atoms, 504 k-points): from 10 s (bands at 320 k-points) to 20 s (bands at 231 k-points) on 4 vCPUs (Intel Xeon), summing to 44 s.", "BoltzTraP2, band interpolation and Boltzmann transport, 2 runs (4 atoms, 3 bands): 14 s (100 irreducible k-points) and 15 s (231 irreducible k-points) on 4 vCPUs (Intel Xeon).", "Together these used 4.9 vCPU-minutes."]}}